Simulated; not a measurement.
{"formula": "FrZnMnF6", "space_group": "Imma", "property": "relaxed structure and formation energy", "method": {"name": "r²SCAN+U (U = 1.7 eV on Mn)", "program": "dft", "known_error": "On oxides and halides with a U in our tests, it missed measured formation enthalpies by 0.03 eV per atom and volumes by 1% on average."}, "notes": ["DFT took every step of the relaxation. No distortion of lower symmetry was looked for, except any that an order of spins or orbitals brings, so the crystal may be unstable against one.", "The values with spin–orbit coupling rest on a further run, with no atom moved and the spins started along c. All the others leave it out.", "The hull is built from a list of measured and predicted phases of these elements, in the same method. Most of those were relaxed by a learned potential and then loosely by DFT, which in a few left the potential's cell as it was.", "The energies of the metals with a U, and of O₂, F₂ and Cl₂, each have a shift that is fitted to measured formation enthalpies.", "In our tests on fluorides of Cr and Co, the method favoured the metal's higher valence by about 0.2 eV per metal atom, which bears on the energy above the hull.", "A label such as F1 counts that element's sites, in the structure's order.", "Our list of phases has no other structure of this formula, so none was compared.", "Nearly all the compounds of Fr from which the hull is built are copies of like elements' compounds, so a missing competing phase is likelier than usual.", "Francium has no stable isotope, so this crystal is radioactive.", "Its gap is called direct or indirect in the zone of the magnetic cell, which is twice as large as the crystal's primitive cell and folds its bands.", "In our tests on five chlorides and bromides, the gap in r²SCAN with a U was up to 1.5 eV too narrow. We have tested no fluoride, whose gap may be several eV too narrow.", "r²SCAN+U can choose the wrong magnetic order, or give one to a crystal that really has none."], "caution": "Some of these results are doubtful; see the notes after them.", "values": {"formation_energy_eV_per_atom": -2.838, "energy_above_hull_meV_per_atom": 0, "band_gap_eV": 1.74, "gap_is_direct": true, "least_direct_gap_eV": 1.74, "density_g_per_cm3": 5.31, "volume_Å3_per_atom": 15.9, "magnetic_order": "antiferromagnetic", "kind_of_order_is_decided_in_this_method": true, "net_moment_μB_per_formula_unit": 0.0, "formation_energy_with_spin_orbit_eV_per_atom": -2.837, "band_gap_with_spin_orbit_eV": 1.74, "dimensions_of_bonding": 3, "is_polar": false, "nearest_neighbours_Å": {"Mn–F": 1.87, "Zn–F": 1.94, "Fr–F": 3.1}, "neighbours": {"Fr": "12 F at 3.10 to 3.67 Å [6 more F at 3.82 to 3.90 Å]", "Zn": "6 F (2 at 1.94 and 4 at 2.06 Å) [ZnF₆ octahedron]", "Mn": "6 F (4 at 1.87 and 2 at 2.08 Å) [MnF₆ octahedron, uneven bonds]", "F1": "2 Zn at 1.94 Å (135° apart) and 1 Fr at 3.10 Å", "F2": "2 Mn at 2.08 Å (135° apart) and 3 Fr (1 at 3.11 and 2 at 3.63 Å)", "F3": "1 Mn at 1.87 Å, 1 Zn at 2.06 Å (Mn–F–Zn 140°) and 1 Fr at 3.27 Å"}, "shortest_distances_of_other_pairs_Å": {"Zn–Zn": 3.6, "Zn–Mn": 3.69, "Mn–Mn": 3.85}, "lowest_mixture_of_other_formulas": [{"formula": "FrMnF4", "space_group": "P2/c", "share_of_atoms": 0.667, "formation_energy_eV_per_atom": -2.946, "structure_is_by_analogy": true}, {"formula": "ZnF2", "space_group": "P4_2/mnm", "share_of_atoms": 0.333, "formation_energy_eV_per_atom": -2.605, "structure_is_from": "the Materials Project"}], "energy_above_that_mixture_meV_per_atom": -6}, "structure": {"cell": {"a": 7.195, "b": 7.709, "c": 10.321}, "sites": [["Fr", "4e", 0, 0.25, 0.6215], ["Zn", "4c", 0.25, 0.25, 0.25], ["Mn", "4a", 0, 0, 0], ["F", "4e", 0, 0.25, 0.3214], ["F", "4e", 0, 0.25, 0.9233], ["F", "16j", 0.1862, 0.0576, 0.1192]], "relaxed_in": "r²SCAN+U (U = 1.7 eV on Mn)", "before_relaxation": {"source": "a guess, made by putting other elements into a known structure and scaling its cell", "space_group": "Imma", "cell": {"a": 7.335, "b": 7.452, "c": 10.54}, "sites": [["Fr", "4e", 0, 0.25, 0.6224], ["Zn", "4c", 0.25, 0.25, 0.25], ["Mn", "4a", 0, 0, 0], ["F", "4e", 0, 0.25, 0.3247], ["F", "4e", 0, 0.25, 0.936], ["F", "16j", 0.1854, 0.0474, 0.1208]]}}, "notes_on_the_results": {"notes": ["Through its 6 F, Zn shares corners with 2 Zn (Zn–F–Zn 135°) and 4 Mn. Through its 6 F, Mn shares corners with 4 Zn and 2 Mn (Mn–F–Mn 135°). That count leaves out Fr.", "The formation energy is relative to bcc Fr (a calculated form, as the solid has never been made), hcp Zn, Mn's fitted energy and F₂'s fitted energy.", "Occupations of the d shells' natural orbitals, out of 1 for each spin, with U = 1.7 eV on Mn: Mn, majority 1.00, 0.99 × 3, 0.35 and minority 0.20, 0.14, 0.08, 0.06 × 2.", "The electrons with a U may settle in several states, and this is the lowest that a search found in this cell."]}, "run_times": {"relaxation_and_ground_state": ["r²SCAN+U single point, 9 runs (spin-polarised): from 41 s (18 atoms, 48 k-points, light settings) to 64 s (18 atoms, 4×4×4 k-mesh, light settings) on 4 vCPUs (Intel Xeon), summing to 8.0 min.", "r²SCAN+U single point, 8 runs (spin-polarised): from 27 s (36 atoms, 24 k-points, light settings) to 81 s (72 atoms, 12 k-points, light settings) on 16 vCPUs (Intel Xeon), summing to 5.6 min.", "r²SCAN+U search for the lowest filling of the orbitals, 2 runs (spin-polarised, light settings): 35 s (36 atoms, 4 k-points) and 3.8 min (18 atoms, 2×2×2 k-mesh) on 4 vCPUs (Intel Xeon).", "r²SCAN+U relaxation (18 atoms, 72 k-points, spin-polarised, 8 steps): 2.1 min on 16 vCPUs (Intel Xeon).", "r²SCAN+U single point with band energies, 3 runs (36 atoms, spin-polarised): from 68 s (18 k-points, bands at 12 k-points) to 2.0 min (72 k-points, bands at 43 k-points) on 16 vCPUs (Intel Xeon), summing to 4.5 min.", "r²SCAN+U+SOC single point with band energies (36 atoms, 18 k-points, bands at 12 k-points): 11 min on 16 vCPUs (Intel Xeon).", "Together these used 6.9 vCPU-hours."]}}